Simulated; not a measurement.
{"formula": "VFePd4", "space_group": "P4/mmm", "property": "relaxed structure and formation energy", "method": {"name": "r²SCAN", "program": "dft", "known_error": "On magnetic metals in our tests, it missed measured formation enthalpies by 0.08 eV per atom and volumes by 2% on average. Its competing phases and elements may have used any of our builds. Put on one zero, their energies agreed within 0.13 meV per atom in nine of ten, but about one magnetic run in fifty ended in another state."}, "notes": ["A learned potential took the relaxation's first steps, and DFT finished it. No distortion of lower symmetry was looked for, except any that an order of spins or orbitals brings, so the crystal may be unstable against one.", "The hull is built from a list of measured and predicted phases of these elements, in the same method. Most of those were relaxed by a learned potential and then loosely by DFT, which in a few left the potential's cell as it was.", "In our tests the cohesive energies of 22 transition metals missed by 0.4 eV per atom on average, and a compound carries its elements' errors in proportion.", "The states at the Fermi level are averaged over about 0.1 eV.", "A label such as Pd1 counts that element's sites, in the structure's order.", "The formation energy is relative to bcc V, ferromagnetic bcc Fe and fcc Pd (ferromagnetic in r²SCAN, unlike the real metal; the moments lower that metal by about 10 meV per Pd atom).", "Our list of phases has no other structure of this formula, so none was compared.", "r²SCAN puts the magnetic metals Cr, Fe and Co too low in energy beside many of their compounds, so one that has been made can seem unstable, most of all where that element is among its competing phases. In our tests, the formation energies of CoSb, Co₂P, Zr₂Co, HfCo₂, FeGe, FeSi and Cr₃Si lay about 0.1 to 0.2 eV per atom above measured ones, but those of Pt's alloys with Cr or Fe (CrPt₃, FePt, FePt₃ and Fe₃Pt) lay about as far below.", "r²SCAN can give a metal moments that are too large, or that the real one lacks, and can choose the wrong order."], "caution": "Some of these results are doubtful; see the notes after them.", "values": {"formation_energy_eV_per_atom": -0.218, "energy_above_hull_meV_per_atom": 32, "cohesive_energy_eV_per_atom": 4.51, "band_gap_eV": 0.0, "states_at_fermi_level_per_eV_per_atom": 0.71, "unenhanced_sommerfeld_coefficient_mJ_per_K2_per_mol_of_atoms": 1.68, "density_g_per_cm3": 10.26, "volume_Å3_per_atom": 14.37, "magnetic_order": "antiferromagnetic", "kind_of_order_is_decided_in_this_method": true, "net_moment_μB_per_formula_unit": 0.0, "dimensions_of_bonding": 3, "is_polar": false, "nearest_neighbours_Å": {"Fe–Pd": 2.63, "V–Pd": 2.68}, "neighbours": {"V": "8 Pd at 2.68 Å and 4 V at 2.75 Å [cuboctahedron]", "Fe": "8 Pd at 2.63 Å and 4 Fe at 2.75 Å [cuboctahedron]", "Pd1": "4 Fe at 2.63 Å and 8 Pd (4 at 2.75 and 4 at 2.85 Å) [cuboctahedron]", "Pd2": "4 V at 2.68 Å and 8 Pd (4 at 2.75 and 4 at 2.85 Å) [cuboctahedron]"}, "lowest_mixture_of_other_formulas": [{"formula": "VFe2Pd6", "space_group": "Fmmm", "share_of_atoms": 0.75, "formation_energy_eV_per_atom": -0.229, "structure_is_from": "Alexandria"}, {"formula": "VPd2", "space_group": "Immm", "share_of_atoms": 0.25, "formation_energy_eV_per_atom": -0.314, "structure_is_from": "the Materials Project"}], "energy_above_that_mixture_meV_per_atom": 32}, "structure": {"cell": {"a": 2.752, "c": 11.384}, "sites": [["V", "1a", 0, 0, 0], ["Fe", "1d", 0.5, 0.5, 0.5], ["Pd", "2g", 0, 0, 0.344], ["Pd", "2h", 0.5, 0.5, 0.1616]], "relaxed_in": "r²SCAN", "before_relaxation": {"source": "a calculated one from the Alexandria database", "space_group": "P4/mmm", "cell": {"a": 2.753, "c": 11.474}, "sites": [["V", "1a", 0, 0, 0], ["Fe", "1d", 0.5, 0.5, 0.5], ["Pd", "2g", 0, 0, 0.3433], ["Pd", "2h", 0.5, 0.5, 0.1592]]}}, "notes_on_the_results": {"notes": ["In its magnetic order, a distortion strains the crystal by up to 0.4%, which is averaged out in the structure that is given."]}, "run_times": {"relaxation_and_ground_state": ["The learned potential PET-OMat, first guess at the structure, which DFT may not use (6 atoms): 11 s on 4 vCPUs (AMD EPYC).", "r²SCAN single point, 9 runs: from 8 s (6 atoms, 392 k-points, light settings) to 75 s (12 atoms, 200 k-points, spin-polarised, light settings) on 4 vCPUs (Intel Xeon), summing to 4.5 min.", "r²SCAN single point, 7 runs (spin-polarised): from 15 s (24 atoms, 98 k-points, light settings) to 80 s (24 atoms, 288 k-points) on 16 vCPUs (Intel Xeon), summing to 4.3 min.", "r²SCAN relaxation, 4 runs (spin-polarised): from 17 s (6 atoms, 484 k-points, 6 steps) to 2.0 min (24 atoms, 288 k-points, 5 steps) on 16 vCPUs (Intel Xeon), summing to 3.5 min.", "r²SCAN single point with band energies (24 atoms, 288 k-points, bands at 156 k-points, spin-polarised): 97 s on 16 vCPUs (Intel Xeon).", "Together these used 2.8 vCPU-hours."]}}